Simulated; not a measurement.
{"material": "amorphous Zn₄₃Al₃₃Sn₂₄ oxide", "family": "amorphous oxide semiconductors", "design": {"base": "Zn", "second": "Al", "second_percent": 33, "third": "Sn", "third_percent": 24, "fourth": null, "fourth_percent": 0}, "nominal_atomic_percent": {"Al": 13.72, "O": 58.42, "Sn": 9.98, "Zn": 17.88}, "method": "One cell of this glass, which learned potentials quenched from the melt and DFT then relaxed. One cell's values scatter about the glass's. Springs kept the hot anions from pairing. So fast a quench leaves more disorder than a real glass has, and the composition may really crystallise or unmix. VASP then calculated the cells in r²SCAN+rVV10 at one k-point, without spin. A cell counts as relaxed if no force is over 0.15 eV/Å. A learned potential proposes how the ions follow a strain or a field, and directions in which it slides are pinned. That can leave one cell's modulus a fifth too high. The moduli are Voigt's averages, an upper bound. Neighbours are counted within 1.32 times the cation's usual distance to its three nearest anions, and their means are over the cations. The mean bond length averages each kind of bond's median. The formation energy is from the elements' crystals and molecules, whose runs had their own cutoff and k-meshes, with no correction. The electrons' responses are plain r²SCAN's. The spectrum is of independent electrons on a finer mesh, with the empty bands raised by HSE06's shift. Tauc's line is fitted where α is 30,000 to 200,000 per cm, and no gap is given where it ends well below the cells' lowest transitions. The index is at 633 nm, from ε∞ in a finite field, with that spectrum's dispersion.", "check_against_measurements": {"summary": "Against measurements on dense films and bulk glasses of oxides and oxynitrides, this method's mean error, and its root-mean-square error in a change, were: density 1% low and 5% (45 cases); Young's modulus 18% low and 21% (29 cases); index 1% high and 3% (34 cases); dielectric constant κ 3% low and 37% (76 cases); Tauc gap 13% low and 23% (31 cases, and 1 with no value). Over amorphous materials of all sorts, they were 1% high and 2% for 50 bond lengths, and 1% high and 13% for 53 coordination numbers. No formation energy or thermal conductivity was compared.", "properties": {"density": {"bar": "met", "least_change_taken_as_resolved": "12%"}, "Young's modulus": {"bar": "missed, with an error in a change of 21% (23% among films), against a bar of 11% and 64% for predicting no change", "least_change_taken_as_resolved": "26%"}, "refractive index": {"bar": "missed, with an error in a change of 4.1% among films, against a bar of 3.5% and 19% for predicting no change", "least_change_taken_as_resolved": "7%"}, "dielectric constant κ": {"bar": "missed, with an error in a change of 37% (45% among films), against a bar of 15% and 90% for predicting no change", "least_change_taken_as_resolved": "57%"}, "mean bond length": {"bar": "missed, with an error in a change of 2.7% among films, against a bar of 2% and 22% for predicting no change", "least_change_taken_as_resolved": "4%"}, "mean coordination number": {"bar": "missed, with an error in a change of 13% (15% among films), against a bar of 10% and 69% for predicting no change", "least_change_taken_as_resolved": "17%"}}}, "atoms_in_the_cell": {"Al": 14, "O": 59, "Sn": 10, "Zn": 18}, "density_g_per_cm3": 5.031, "youngs_modulus_gpa": 117.632, "mean_coordination": 4.762, "mean_bond_length_angstrom": 1.957, "formation_energy_ev_per_atom": -2.18, "static_dielectric_constant": 11.834, "refractive_index": 1.891, "bulk_modulus_gpa": 107.042, "shear_modulus_gpa": 44.665, "electronic_dielectric_constant": 3.455, "hse06_gap_between_levels_at_gamma_ev": 2.951, "failures": [], "structure_from_the_learned_potential": {"cubic_cell_side_angstrom": 10.696, "positions_angstrom": {"Al": [[9.285, 0.415, 1.377], [6.132, 1.085, 1.584], [6.108, 5.494, 9.908], [7.383, 1.786, 7.492], [1.659, 5.44, 4.608], [4.141, 9.982, 2.037], [7.088, 4.37, 2.016], [2.175, 5.058, 0.558], [2.064, 1.776, 8.596], [4.498, 0.49, 4.475], [7.692, 2.747, 10.411], [10.25, 5.45, 2.294], [6.098, 5.672, 4.384], [8.02, 9.76, 8.166]], "O": [[2.3, 3.87, 4.133], [6.658, 6.054, 8.379], [4.973, 8.965, 5.257], [1.152, 8.127, 9.797], [9.918, 7.634, 4.839], [5.846, 7.074, 0.077], [7.103, 4.34, 4.88], [7.031, 7.125, 4.754], [3.508, 1.46, 9.648], [7.606, 0.007, 1.399], [5.801, 0.059, 3.327], [5.338, 10.126, 0.609], [1.801, 4.799, 9.576], [2.658, 6.655, 1.188], [0.822, 9.039, 3.042], [6.77, 2.637, 2.359], [2.298, 8.754, 6.37], [7.115, 4.398, 0.204], [2.72, 9.678, 0.994], [9.141, 2.03, 0.547], [7.423, 1.545, 5.665], [3.613, 6.818, 7.711], [8.78, 5.627, 6.522], [4.573, 4.681, 9.509], [6.165, 1.894, 10.607], [8.054, 9.029, 9.814], [4.424, 0.625, 6.237], [5.79, 5.425, 2.646], [3.421, 3.92, 1.213], [9.573, 8.718, 7.721], [6.633, 0.311, 8.238], [1.61, 4.976, 6.361], [10.406, 7.084, 1.628], [4.598, 2.321, 4.33], [4.251, 1.294, 1.757], [8.101, 9.635, 4.885], [0.149, 10.398, 5.368], [9.84, 0.68, 3.081], [7.751, 8.198, 2.343], [7.032, 8.575, 7.236], [4.679, 5.742, 5.381], [8.277, 2.743, 8.761], [8.661, 4.828, 2.527], [4.483, 9.201, 8.58], [6.162, 3.087, 7.356], [0.656, 2.28, 7.574], [9.971, 2.687, 5.132], [0.673, 4.516, 1.326], [10.381, 9.901, 0.684], [3.037, 3.005, 7.435], [1.805, 0.001, 8.132], [3.187, 10.382, 3.585], [5.006, 8.411, 2.501], [9.006, 0.525, 7.509], [2.044, 1.408, 5.028], [0.933, 1.785, 10.035], [1.588, 1.691, 2.142], [0.069, 5.289, 3.967], [2.369, 6.986, 4.357]], "Sn": [[3.741, 7.439, 5.735], [1.156, 0.261, 3.548], [6.528, 8.874, 3.861], [3.269, 2.748, 2.809], [8.509, 7.571, 6.206], [1.148, 3.02, 5.831], [6.855, 8.817, 0.688], [9.11, 0.718, 5.053], [3.012, 4.946, 8.09], [1.3, 8.267, 1.131]], "Zn": [[7.154, 4.721, 7.069], [0.956, 8.307, 4.994], [4.627, 2.601, 6.411], [5.56, 7.599, 8.431], [2.25, 0.722, 0.373], [2.568, 8.741, 8.61], [0.095, 10.209, 7.355], [9.11, 4.593, 4.811], [4.562, 6.693, 1.689], [9.559, 8.223, 3.037], [9.992, 1.946, 8.864], [0.239, 2.762, 0.874], [10.017, 8.713, 9.772], [4.482, 2.97, 10.446], [6.608, 2.597, 4.275], [5.06, 0.245, 9.515], [5.493, 9.884, 6.972], [2.579, 10.683, 6.348]]}}, "structure_relaxed_by_dft": {"cubic_cell_side_angstrom": 10.675, "positions_angstrom": {"Al": [[9.263, 0.403, 1.376], [6.112, 1.077, 1.575], [6.105, 5.491, 9.885], [7.363, 1.774, 7.477], [1.664, 5.442, 4.59], [4.128, 9.955, 2.031], [7.066, 4.361, 2.004], [2.166, 5.058, 0.553], [2.057, 1.783, 8.578], [4.486, 0.506, 4.455], [7.677, 2.738, 10.391], [10.225, 5.441, 2.285], [6.08, 5.651, 4.386], [8.005, 9.736, 8.144]], "O": [[2.302, 3.873, 4.123], [6.683, 6.051, 8.364], [4.964, 8.942, 5.244], [1.148, 8.107, 9.772], [9.884, 7.62, 4.842], [5.838, 7.055, 0.083], [7.09, 4.33, 4.89], [7.013, 7.101, 4.756], [3.502, 1.47, 9.621], [7.584, 0.001, 1.399], [5.784, 0.063, 3.314], [5.32, 10.102, 0.609], [1.8, 4.787, 9.551], [2.641, 6.653, 1.184], [0.811, 9.018, 3.041], [6.742, 2.634, 2.341], [2.288, 8.736, 6.371], [7.099, 4.386, 0.199], [2.703, 9.664, 0.995], [9.117, 2.021, 0.551], [7.407, 1.546, 5.653], [3.627, 6.811, 7.706], [8.798, 5.581, 6.531], [4.577, 4.682, 9.469], [6.153, 1.88, 10.576], [8.031, 9.006, 9.793], [4.421, 0.628, 6.211], [5.766, 5.4, 2.65], [3.43, 3.938, 1.205], [9.55, 8.684, 7.71], [6.623, 0.303, 8.221], [1.622, 4.992, 6.347], [10.37, 7.069, 1.61], [4.59, 2.333, 4.313], [4.234, 1.292, 1.747], [8.083, 9.624, 4.867], [0.158, 10.374, 5.367], [9.817, 0.68, 3.077], [7.733, 8.169, 2.341], [7.017, 8.55, 7.216], [4.657, 5.718, 5.38], [8.258, 2.736, 8.738], [8.638, 4.814, 2.519], [4.475, 9.192, 8.557], [6.14, 3.072, 7.358], [0.65, 2.289, 7.552], [9.956, 2.681, 5.109], [0.675, 4.508, 1.326], [10.353, 9.866, 0.679], [3.023, 3.003, 7.41], [1.804, 0.012, 8.12], [3.178, 10.361, 3.577], [4.991, 8.389, 2.502], [8.989, 0.516, 7.476], [2.044, 1.412, 5.019], [0.931, 1.802, 10.02], [1.58, 1.698, 2.143], [0.073, 5.287, 3.956], [2.375, 6.987, 4.335]], "Sn": [[3.733, 7.428, 5.731], [1.154, 0.259, 3.545], [6.518, 8.855, 3.858], [3.264, 2.757, 2.791], [8.491, 7.517, 6.217], [1.151, 3.03, 5.814], [6.835, 8.792, 0.689], [9.099, 0.709, 5.056], [3.012, 4.944, 8.066], [1.277, 8.265, 1.124]], "Zn": [[7.157, 4.684, 7.065], [0.942, 8.287, 4.999], [4.615, 2.611, 6.387], [5.556, 7.587, 8.417], [2.258, 0.736, 0.376], [2.566, 8.724, 8.601], [0.107, 10.167, 7.354], [9.094, 4.573, 4.794], [4.537, 6.674, 1.693], [9.536, 8.213, 3.039], [9.981, 1.964, 8.852], [0.233, 2.748, 0.901], [9.978, 8.637, 9.745], [4.481, 2.974, 10.412], [6.602, 2.59, 4.26], [5.051, 0.254, 9.493], [5.489, 9.868, 6.945], [2.582, 10.662, 6.342]]}}, "run_times": ["melt and quench on the learned potential PET-MAD-S 1.6 (with VASP's single points, to correct its pressure), 6 runs (101 atoms): 2,052 to 4,662 s each on 16 vCPUs (AMD EPYC, Intel Xeon).", "r²SCAN+rVV10 relaxation in VASP, 6 runs (101 atoms): 604 to 1,335 s each on 16 vCPUs (AMD EPYC, Intel Xeon).", "r²SCAN response to a field in VASP, 4 runs (101 atoms): 1,795 to 3,575 s each on 16 vCPUs (AMD EPYC).", "r²SCAN+rVV10 force constants in VASP, 4 runs (101 atoms): 1,568 to 2,529 s each on 16 vCPUs (AMD EPYC, Intel Xeon).", "r²SCAN+rVV10 elastic constants in VASP, with no result: 2,791 s on 16 vCPUs (AMD EPYC).", "HSE06 levels in VASP, 4 runs (101 atoms): 233 to 358 s each on 16 vCPUs (AMD EPYC, Intel Xeon).", "r²SCAN optical spectrum in VASP, 4 runs (101 atoms): 992 to 1,572 s each on 16 vCPUs (AMD EPYC, Intel Xeon).", "r²SCAN+rVV10 elastic constants in VASP, 5 runs (101 atoms): 2,505 to 3,167 s each on 16 vCPUs (AMD EPYC).", "r²SCAN response to a field in VASP (again, by damped steps, as the Born charges had missed their sum rule) (101 atoms): 4,032 s on 16 vCPUs (Intel Xeon)."]}